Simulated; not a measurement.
{"formula": "Ir2MnAl", "space_group": "Fm-3m", "property": "magnetic ground state among collinear orders", "method": {"name": "r²SCAN", "program": "dft", "known_error": "On metals of V to Ni other than oxides and halides in our tests, it told rightly whether a magnet has a net moment or is an antiferromagnet in 82 of 96, made strong magnets' net moments 14% too large on average, and gave moments to 13 of 22 that have no magnetic order. Its competing phases and elements may have used any of our builds. Put on one zero, their energies agreed within 0.13 meV per atom in nine of ten, but about one magnetic run in fifty ended in another state."}, "notes": ["The moments are spins alone, and a site's is that within a sphere whose radius is about 0.4 of its atom's shortest bond.", "The values with spin–orbit coupling rest on a further run, with no atom moved and the spins started along c. All the others leave it out.", "Plain r²SCAN's moments in the antiferromagnetic metals that we tested were about right where the measured ones are large, but 1 to 2 μB too high where those are about 2 μB or less. Plain r²SCAN also gives moments, small or large, to many metals that have no magnetic order."], "caution": "Some of these results are doubtful; see the notes after them.", "structure": {"cell": {"a": 6.032}, "sites": [["Ir", "8c", 0.25, 0.25, 0.25], ["Mn", "4a", 0, 0, 0], ["Al", "4b", 0.5, 0.5, 0.5]], "relaxed_in": "r²SCAN", "starting_structure": "a calculated one from the Materials Project"}, "values": {"magnetic_order": "antiferromagnetic", "kind_of_order_is_decided_in_this_method": true, "net_moment_μB_per_formula_unit": 0.0, "site_moments_μB": {"Ir": [0.14, -0.14], "Mn": [3.77, -3.77]}, "with_spin_orbit": {"sizes_of_spin_moments_μB": {"Mn": 3.75}}, "without_it_on_the_same_k_points": {"sizes_of_spin_moments_μB": {"Mn": 3.77}}, "list_of_orders": [{"order": "the ground state's order (spins opposed in half of the Mn–Mn pairs at 4.26 Å and all at 6.02 Å)", "energy_meV_per_magnetic_atom": -31}, {"order": "parallel spins", "energy_meV_per_magnetic_atom": 0}, {"order": "spins opposed in 2/3 of the Mn–Mn pairs at 4.26 Å and none at 6.02 Å", "energy_meV_per_magnetic_atom": 51}, {"order": "spins opposed in 2/3 of the Mn–Mn pairs at 4.26 Å and 1/3 at 6.02 Å", "energy_meV_per_magnetic_atom": 52}]}, "ground_state": {"method": "r²SCAN", "program": "dft", "energy_above_hull_meV_per_atom": 18}, "notes_on_the_results": {"notes": ["By their coarse meshes of k-points, the list's energies can be several meV off.", "Spins are opposed in half of the Mn–Mn pairs at 4.27 Å and in all at 6.03 Å. The spins form alternating (111) layers, 3.5 Å apart.", "This is the lowest state found from four collinear starts. The list's distances and energies, per Mn, are from rougher runs with fewer k-points, on the structure relaxed from parallel spins. With the two compared states relaxed and with the full k-points, this state lies 31 meV per Mn below parallel spins.", "In its magnetic order, a distortion shifts atoms by up to 0.01 Å, which is averaged out in the structure that is given."]}}